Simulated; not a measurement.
{"formula": "KZrF5", "space_group": "P-1", "property": "effective masses", "method": {"name": "r²SCAN without spin–orbit coupling or phonons, as the bare bands' conductivity masses, averaged over each edge's carriers at 300 K", "program": "The DFT code and BoltzTraP2 26.3.1"}, "notes": ["A carrier's mass is the harmonic mean over directions.", "The distance to the next band is the least at one k-point, among the states within 0.1 eV of the edge.", "A density-of-states mass gives the effective density of states at 300 K, and can lie under the conductivity mass where a band isn't parabolic.", "Values are capped at 50 mₑ. A heavier mass is only rough, and the interpolation's noise can make it far too light.", "Coordinates of k are in the reciprocal axes of the conventional cell.", "The remaining notes are on the crystal's structure and ground state.", "The gap of a halide in r²SCAN is typically 25 to 35% too narrow, by our tests."], "caution": "Some of these results are doubtful; see the notes after them.", "values": {"electron_mass_mₑ": 16, "electron_masses_by_direction_mₑ": {"along [01−1]": 6.0, "at 17° from the normal to the bc plane": "over 50", "at 11° from [111]": "over 50"}, "electron_density_of_states_mass_mₑ": 12, "effective_density_of_conduction_states_at_300_K_per_cm3": 1.1e+21, "conduction_bottom_at": "zone-boundary point k = (0, 0.5, 0)", "distance_to_the_next_conduction_band_eV": 0.02, "hole_mass_mₑ": 44, "hole_masses_by_direction_mₑ": {"along a": 19, "at 18° from [1−1−1]": "over 50", "at 3° from [01−1]": "over 50"}, "hole_density_of_states_mass_mₑ": 20, "effective_density_of_valence_states_at_300_K_per_cm3": 2.2e+21, "valence_top_at": "zone-boundary point k = (0, 0.5, 0)", "distance_to_the_next_valence_band_eV": 0.0}, "structure": {"cell": {"a": 7.367, "b": 8.462, "c": 10.668, "alpha": 75.66, "beta": 72.06, "gamma": 66.34}, "sites": [["K", "2i", 0.2145, 0.0057, 0.2711], ["K", "2i", 0.2459, 0.6521, 0.5709], ["K", "2i", 0.2763, 0.314, 0.928], ["Zr", "2i", 0.2177, 0.5273, 0.244], ["Zr", "2i", 0.2418, 0.8342, 0.9313], ["Zr", "2i", 0.2658, 0.1595, 0.5811], ["F", "2i", 0.0779, 0.7367, 0.3609], ["F", "2i", 0.0925, 0.0562, 0.0391], ["F", "2i", 0.1113, 0.3865, 0.699], ["F", "2i", 0.1278, 0.6296, 0.0538], ["F", "2i", 0.1541, 0.3349, 0.2109], ["F", "2i", 0.1653, 0.0033, 0.5301], ["F", "2i", 0.1672, 0.3705, 0.4379], ["F", "2i", 0.1862, 0.057, 0.7795], ["F", "2i", 0.1895, 0.7494, 0.7944], ["F", "2i", 0.3218, 0.74, 0.1241], ["F", "2i", 0.4369, 0.5037, 0.3267], ["F", "2i", 0.4673, 0.923, 0.9036], ["F", "2i", 0.4803, 0.2245, 0.61], ["F", "2i", 0.4905, 0.3885, 0.1113], ["F", "2i", 0.4872, 0.0959, 0.396]], "relaxed_in": "r²SCAN", "starting_structure": "a measured one from the Crystallography Open Database"}, "ground_state": {"method": "r²SCAN", "program": "dft", "energy_above_hull_meV_per_atom": 0, "magnetic_order": "none"}, "notes_on_the_results": {"notes": ["Electrons, whose edge lies at the zone-boundary point k = (0, 0.5, 0): 5.96 mₑ along [01−1], 79 at 17° from the normal to the bc plane and 150 at 11° from [111], with a harmonic mean of 16.0. Their density-of-states mass, with all bands and valleys, is 12.3 mₑ. At the edge's own wavevector, the next band lies 0.10 eV higher. Among the states within 0.1 eV of the edge, that vertical distance falls to about 0.02 eV.", "Holes, whose edge lies at the zone-boundary point k = (0, 0.5, 0): 18.6 mₑ along a, 80 at 18° from [1−1−1] and 360 at 3° from [01−1], with a harmonic mean of 43.5. Their density-of-states mass, with all bands and valleys, is 19.8 mₑ. At the edge's own wavevector, the next band lies 0.04 eV lower. Among the states within 0.1 eV of the edge, that vertical distance falls to zero."], "on_the_method": {"known_error": "We have no test on bands as narrow as its electrons' and holes', whose masses depend strongly on the functional, and whose real carriers often hop as small polarons."}}, "run_times": {"this_property": ["r²SCAN single point with band energies, 5 runs (42 atoms, 18 k-points): from 11 s (bands at 1 k-point) to 83 s (bands at 320 k-points) on 16 vCPUs (AMD EPYC), summing to 4.3 min.", "BoltzTraP2, band interpolation and Boltzmann transport (42 atoms, 24 bands, 318 irreducible k-points): 6 s on 4 vCPUs (Intel Xeon).", "Together these used 69 vCPU-minutes."]}}